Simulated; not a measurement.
{"formula": "Ba4La4Cu4O9(BO3)3", "space_group": "Pmm2", "property": "Bader charges", "method": {"name": "r²SCAN+U (U = 3 eV on Cu), with Bader's analysis of the density", "program": "our DFT code", "known_error": "In our tests on over 100 crystals, our DFT code's and VASP's mean charges of an element differed by 0.01 e in the median, and by about 0.3 e at most, in perchlorates, where our DFT code's match a calculation with all the electrons."}, "notes": ["Sites are numbered by element in the order of the structure's list, and are given only where an element's atoms differ by 0.05 e or more.", "A Bader charge is not an oxidation state: in a salt it's usually smaller, and in an alloy it also counts how the atoms share the space.", "Our own script averages the atoms' charges, and gives any maximum of the density on a bond between two like atoms of a non-metal or metalloid to those atoms.", "Electrons between the atoms, as in an electride, count as an atom's unless the density has a maximum there.", "The remaining notes are on the crystal's structure and ground state.", "r²SCAN+U can choose the wrong magnetic order, or give one to a crystal that really has none."], "caution": "The crystal's structure or ground state is in some doubt; see the notes after the results.", "structure": {"cell": {"a": 7.759, "b": 8.071, "c": 7.591}, "sites": [["Ba", "4i", 0.2585, 0.2548, 0], ["La", "4i", 0.2474, 0.2347, 0.4814], ["Cu", "1a", 0, 0, 0.2457], ["Cu", "1b", 0, 0.5, 0.2863], ["Cu", "1c", 0.5, 0, 0.2574], ["Cu", "1d", 0.5, 0.5, 0.257], ["B", "1a", 0, 0, 0.7671], ["B", "1b", 0, 0.5, 0.7665], ["B", "1c", 0.5, 0, 0.7611], ["O", "1a", 0, 0, 0.9482], ["O", "1b", 0, 0.5, 0.9487], ["O", "1c", 0.5, 0, 0.943], ["O", "1d", 0.5, 0.5, 0.9747], ["O", "2e", 0.155, 0, 0.6772], ["O", "2e", 0.2509, 0, 0.283], ["O", "2f", 0.2484, 0.5, 0.3383], ["O", "2g", 0, 0.2497, 0.2789], ["O", "2g", 0, 0.3495, 0.6791], ["O", "2h", 0.5, 0.152, 0.6739], ["O", "2h", 0.5, 0.2504, 0.2833]], "relaxed_in": "r²SCAN+U (U = 3 eV on Cu)", "starting_structure": "a calculated one from the Alexandria database"}, "values": {"mean_charges_e": {"Ba": 1.58, "La": 2.14, "Cu": 0.98, "B": 2.39, "O": -1.44}, "charges_of_unlike_sites_e": {"Cu1": 0.96, "Cu2": 1.01, "Cu3": 0.96, "Cu4": 0.99, "O1": -1.6, "O2": -1.6, "O3": -1.59, "O4": -1.42, "O5": -1.57, "O6": -1.27, "O7": -1.29, "O8": -1.29, "O9": -1.59, "O10": -1.58, "O11": -1.29}, "mean_basin_volumes_Å3": {"Ba": 23.7, "La": 19.1, "Cu": 10.6, "B": 1.6, "O": 14.2}}, "ground_state": {"method": "r²SCAN+U", "program": "our DFT code", "energy_above_hull_meV_per_atom": 79, "magnetic_order": "ferrimagnetic", "kind_of_order_is_decided_in_this_method": false}, "notes_on_the_results": {"notes": ["The remaining notes are on the crystal's structure and ground state.", "The magnetic order is undecided, since the lowest states are too close to rank with confidence.", "Against the structure on which the magnetic orders were first compared, the lowest one's relaxation shifts atoms by up to 0.07 Å.", "The crystal comes out as a metal with its U, which suits insulators: a U favours moments, and an order of charges or orbitals that would open a gap can be missed."]}, "run_times": {"this_property": ["Our DFT code, r²SCAN+U single point with Bader charges (33 atoms, 200 k-points, spin-polarised): 3.4 min on 16 vCPUs (AMD EPYC)."]}}